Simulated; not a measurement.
{"formula": "DyAgTe2", "space_group": "P-42_1m", "property": "orbital make-up of the electronic states", "method": {"name": "r²SCAN+rVV10, with Löwdin's projections of the states", "program": "our DFT code", "known_error": "In our tests on 61 crystals, our DFT code and VASP agreed within 0.05 eV on a centre and 1 point on a share nine times in ten, but another choice of orbitals often changes a share by 10 to 60% of itself, and typically moves a centre by 0.1 eV, or by 0.3 for an early metal's d and 0.7 for a metal's p."}, "notes": ["Our DFT code projects the states on free atoms' orbitals, made orthogonal by Löwdin's method, and our own script averages over energy, so counts and shares are approximate.", "A shell's centre is the mean energy of the middle 80% of its filled states, over all its element's atoms, and its marks are the means around their 10% and 90% points. Its count includes its share of the bonds, so a formally empty shell has one too.", "Energies are from the valence-band top, and states are counted down to −12 eV, or −17 for Dy 5d, Te 5s and Te 5p. A shell may have gaps between its marks, so its centre is a mean and needn't be a level. Weight in a distant band can pull a mark far out, and the centre too.", "The shares of the highest filled and the lowest empty state are means over any states that are degenerate with them. Those within 0.3 eV can differ, since a flatter band nearby can outweigh that state.", "The rest of the states lies in shells that aren't named, such as most elements' outer s, or in no orbital, as between the atoms. Most metals' empty p shells aren't projected on, so their neighbours' counts and shares take in part of that weight.", "The d shell of Dy is wide enough to take in part of the neighbours' states, so its weight in the filled states can be too high.", "These states are calculated without spin–orbit coupling, which would split Te 5p.", "The remaining notes are on the crystal's structure and ground state.", "Dy is calculated as trivalent, with its 4f electrons held in the core, so their moment and levels are left out. Its PAW file is pslibrary's, regenerated with an added f projector that was set by agreement with VASP.", "r²SCAN+rVV10 puts Cu's and Ag's filled d levels too high, so such a compound's gap is typically 0.6 to 1.1 eV too narrow, and can close.", "The ground state's values with spin–orbit coupling are our DFT code's without it, plus the changes that VASP finds in r²SCAN, since our DFT code can't add it with our PAW files that hold 4f electrons in the core."], "caution": "The crystal's structure or ground state is in some doubt; see the notes after the results.", "structure": {"cell": {"a": 7.088, "c": 4.623}, "sites": [["Ag", "2a", 0, 0, 0], ["Dy", "2c", 0, 0.5, 0.1953], ["Te", "4e", 0.203, 0.703, 0.7096]], "relaxed_in": "r²SCAN+rVV10", "starting_structure": "a calculated one from the Materials Project"}, "values": {"filled_shells": {"Ag 4d": {"electrons_per_atom": 9.9, "centre_eV": -4.12, "lower_mark_eV": -4.7, "upper_mark_eV": -2.6}, "Dy 5d": {"electrons_per_atom": 2.0, "centre_eV": null, "lower_mark_eV": null, "upper_mark_eV": -1.2}, "Te 5s": {"electrons_per_atom": 1.7, "centre_eV": -11.09, "lower_mark_eV": -11.5, "upper_mark_eV": -9.4}, "Te 5p": {"electrons_per_atom": 4.6, "centre_eV": -2.6, "lower_mark_eV": -4.6, "upper_mark_eV": -0.8}}, "shares_within_0.3_eV_of_the_valence_band_top_percent": {"Te 5p": 83, "Ag 4d": 10, "Dy 5d": 3, "the rest": 4}, "shares_within_0.3_eV_of_the_conduction_band_bottom_percent": {"Dy 5d": 71, "Te 5p": 4, "Ag 4d": 1, "Te 5s": 1, "the rest": 22}, "shares_of_the_highest_filled_state_percent": {"Te 5p": 84, "Ag 4d": 11, "Dy 5d": 1, "the rest": 3}, "shares_of_the_lowest_empty_state_percent": {"Dy 5d": 63, "Te 5s": 3, "Te 5p": 3, "Ag 4d": 1, "the rest": 30}}, "ground_state": {"method": "r²SCAN+rVV10", "program": "our DFT code", "energy_above_hull_meV_per_atom": 0, "magnetic_order_without_4f_moments": "none"}, "notes_on_the_results": {"notes": ["Part of Dy 5d lies far down, among the s bands, which pull its lower mark down to −9.4 eV, and can pull its centre too, which comes out at −3.21 eV, so neither is given as a value.", "The remaining notes are on the crystal's structure and ground state.", "Learned potentials relaxed some other structures of this formula and put them higher, and DFT didn't calculate them, so one may still be lower."]}, "run_times": {"this_property": ["Our DFT code, r²SCAN+rVV10 single point with density of states (8 atoms, 96 k-points, 768-point k-mesh for the density of states): 27 s on 16 vCPUs (AMD EPYC)."]}}